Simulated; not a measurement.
{"formula": "ScZr3", "space_group": "P6_3/mmc", "property": "relaxed structure and formation energy", "method": {"name": "r²SCAN", "program": "dft", "known_error": "On alloys and other crystals with few anions or none in our tests, it missed measured formation enthalpies by 0.05 eV per atom and volumes by 1.5% on average. Its competing phases and elements may have used one too. Put on one zero, their energies agreed within 0.13 meV per atom in nine of ten, but about one magnetic run in fifty ended in another state."}, "notes": ["A learned potential took the relaxation's first steps, and DFT finished it. No distortion of lower symmetry was looked for, except any that an order of spins or orbitals brings, so the crystal may be unstable against one.", "The hull is built from a list of measured and predicted phases of these elements, in the same method. Most of those were relaxed by a learned potential and then loosely by DFT, which in a few left the potential's cell as it was.", "In our tests the cohesive energies of 22 transition metals missed by 0.4 eV per atom on average, and a compound carries its elements' errors in proportion.", "The states at the Fermi level are averaged over about 0.1 eV.", "Our list of phases has no other structure of this formula, so none was compared.", "The relaxed crystal is itself among the listed phases, one from the Materials Project."], "values": {"formation_energy_eV_per_atom": -0.01, "energy_above_hull_meV_per_atom": 7, "cohesive_energy_eV_per_atom": 5.28, "band_gap_eV": 0.0, "states_at_fermi_level_per_eV_per_atom": 0.7, "unenhanced_sommerfeld_coefficient_mJ_per_K2_per_mol_of_atoms": 1.65, "density_g_per_cm3": 5.61, "volume_Å3_per_atom": 23.56, "magnetic_order": "none", "dimensions_of_bonding": 3, "is_polar": false, "nearest_neighbours_Å": {"Sc–Zr": 3.17}, "neighbours": {"Sc": "12 Zr (6 at 3.17 and 6 at 3.26 Å) [anticuboctahedron]", "Zr": "4 Sc (2 at 3.17 and 2 at 3.26 Å) and 8 Zr (4 at 3.18, 2 at 3.25 and 2 at 3.27 Å) [anticuboctahedron]"}, "lowest_mixture_of_other_formulas": [{"formula": "ScZr8", "space_group": "P6/mmm", "share_of_atoms": 0.844, "formation_energy_eV_per_atom": -0.02, "structure_is_by_analogy": true}, {"formula": "Sc", "share_of_atoms": 0.156}], "energy_above_that_mixture_meV_per_atom": 7}, "structure": {"cell": {"a": 6.519, "c": 5.121}, "sites": [["Sc", "2c", "1/3", "2/3", 0.25], ["Zr", "6h", 0.8326, 0.6652, 0.25]], "relaxed_in": "r²SCAN", "before_relaxation": {"source": "a calculated one from the Materials Project", "space_group": "P6_3/mmc", "cell": {"a": 6.52, "c": 5.128}, "sites": [["Sc", "2c", "1/3", "2/3", 0.25], ["Zr", "6h", 0.8327, 0.6654, 0.25]]}}, "notes_on_the_results": {"notes": ["The formation energy is relative to hcp Sc (ferromagnetic in r²SCAN, unlike the real metal; the moments lower it by about 40 meV per atom) and ω-Zr (lower in r²SCAN than its usual form).", "No lower state came from starting with parallel or opposed spins."]}, "run_times": {"relaxation_and_ground_state": ["r²SCAN single point, 16 runs: from 7 s (8 atoms, 288 k-points, light settings) to 99 s (16 atoms, 144 k-points, spin-polarised, light settings) on 4 vCPUs, summing to 7.2 min.", "r²SCAN relaxation (8 atoms, 288 k-points, 4 steps): 23 s on 4 vCPUs (Intel Xeon Platinum 8259CL).", "r²SCAN single point with band energies (8 atoms, 288 k-points, bands at 116 k-points): 15 s on 4 vCPUs (Intel Xeon 6975P-C).", "Together these used 32 vCPU-minutes."]}}